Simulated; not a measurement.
{"formula": "Mg3FeSi2O8", "space_group": "P2_1/c", "property": "refractive index and optical absorption", "method": {"name": "r²SCAN+U by independent particles, moved to HSE06's gap, without excitons, local fields, phonons or spin–orbit coupling", "program": "dft", "known_error": "We have no test on magnets, and in our tests on 54 other crystals with direct gaps over 1.2 eV, it missed the refractive index measured below the gap by 3% on average."}, "notes": ["In a magnet one shift for all transitions is crude, and those within an ion's own shell, which colour many such crystals, are missing.", "The onsets share the error of HSE06's gap. In our tests on 44 magnetic insulators of 3d metals, HSE06 missed the measured gap, mostly an edge of absorption, by 0.7 eV on average, and was usually too wide.", "The remaining notes are on the crystal's structure and ground state.", "In our tests on oxides, the gap in r²SCAN with a U missed measured ones by 0.5 eV on average, and was about as often too wide as too narrow.", "r²SCAN+U can choose the wrong magnetic order, or give one to a crystal that really has none."], "caution": "The crystal's structure or ground state is in some doubt; see the notes after the results.", "structure": {"cell": {"a": 4.791, "b": 10.253, "c": 7.624, "beta": 128.26}, "sites": [["Mg", "2a", 0, 0, 0], ["Mg", "4e", 0.2567, 0.2226, 0.7489], ["Fe", "2d", 0.5, 0, 0.5], ["Si", "4e", 0.182, 0.5962, 0.2536], ["O", "4e", 0.0409, 0.0515, 0.7522], ["O", "4e", 0.1747, 0.1682, 0.4608], ["O", "4e", 0.248, 0.6626, 0.4718], ["O", "4e", 0.479, 0.0947, 0.2462]], "relaxed_in": "r²SCAN+U (U = 2.5 eV on Fe)", "starting_structure": "a calculated one from the Materials Project"}, "values": {"refractive_index_at_long_wavelengths": 1.69, "electronic_permittivity": 2.85, "refractive_index_at_589_nm": 1.71, "refractive_index_at_589_nm_by_polarisation": {"along b": 1.69, "at 15° from c": 1.71, "at 23° from a": 1.72}, "birefringence_at_long_wavelengths": 0.033, "birefringence_at_589_nm": 0.035, "abbe_number": 61, "onset_of_direct_absorption_at_1_per_μm_eV": 6.07, "onset_above_band_gap_eV": 2.1, "onset_of_direct_absorption_at_10_per_μm_eV": 6.73, "direct_absorption_at_589_nm_per_μm": 0, "efficiency_of_an_ideal_solar_cell_0.5_μm_thick_by_direct_absorption_percent": 0.0}, "ground_state": {"method": "r²SCAN+U", "program": "dft", "energy_above_hull_meV_per_atom": 2, "magnetic_order": "ferromagnetic", "kind_of_order_is_decided_in_this_method": false}, "notes_on_the_results": {"notes": ["Every transition is moved up by 0.68 eV, which makes the least direct gap 4.08 eV, as in HSE06. The band gap in HSE06 is 3.98 eV, and without a phonon or the flip of a spin nothing is absorbed between the two.", "The transition across r²SCAN+U's least direct gap, at Γ, is forbidden or nearly so: its Kane energy 2|p|²/m is under 0.01 eV. The first transition at that point whose mean Kane energy is 1 eV or more lies 2.50 eV higher.", "Direct absorption that is under 1 per μm, but can still matter in a thick piece, begins at the least direct gap of 4.08 eV.", "Some polarisation reaches 1 per μm at 6.05 eV, and at 6.31 eV all of them do, a spread of 0.26 eV. The first polarisation lies at 59° from a and the last at 12° from c, 81° apart.", "Up to 11 eV, the mean ε₂, smoothed by 0.1 eV, has a peak of 1.9 at 8.5 eV.", "The remaining notes are on the crystal's structure and ground state.", "The magnetic order is undecided, since the lowest states are too close to rank with confidence.", "The gap depends on the order: in r²SCAN+U and on the same k-points, another state, with opposed spins and no net moment, has a gap that is 0.08 eV wider."]}, "run_times": {"this_property": ["HSE06 single point with band energies (28 atoms, 16 k-points, bands at 4 k-points, spin-polarised): 53 s on 16 vCPUs (AMD EPYC).", "r²SCAN+U single point with independent-particle optics (28 atoms, 128 k-points, 187 bands, k·p interpolation between the k-points, spin-polarised): 98 s on 16 vCPUs (AMD EPYC).", "r²SCAN+U single point with independent-particle optics (28 atoms, 128 k-points, 1 k-point for the optics, 51 empty bands, spin-polarised): 97 s on 16 vCPUs (AMD EPYC).", "Together these used 66 vCPU-minutes."]}}